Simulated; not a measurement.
{"formula": "AgScO2", "space_group": "R-3m", "property": "shifts of the vibrations at Γ with pressure", "method": {"name": "harmonic modes at Γ, from force constants by perturbation theory in r²SCAN, in cells with 2% less and more volume, with the shape and atoms relaxed", "program": "The DFT code, with our own scripts for the modes and their slopes", "known_error": "In our tests on 14 insulators without moments, half of 62 measured slopes, all under 10 cm⁻¹ per GPa, were met within 0.4, and nine in ten within 1.1."}, "notes": ["A Grüneisen parameter is −d ln ν/d ln V, and a slope is that times the frequency over the bulk modulus, both at zero pressure and 0 K.", "In our tests, two codes' Grüneisen parameters differed by up to 0.15 for lines above 170 cm⁻¹, and mostly by up to 0.4 for those from 90 to 150, and none under 90 was compared. For a line near 90 cm⁻¹ that pressure softens fast, they were −5.9 and −4.4.", "Polar modes are taken at their transverse frequencies.", "The remaining notes are on the crystal's structure and ground state.", "r²SCAN puts Cu's and Ag's filled d levels too high, so such a compound's gap is typically 0.8 to 1.5 eV too narrow, and can close."], "structure": {"cell": {"a": 3.204, "c": 18.604}, "sites": [["Ag", "3a", 0, 0, 0], ["Sc", "3b", 0, 0, 0.5], ["O", "6c", 0, 0, 0.1116]], "relaxed_in": "r²SCAN", "starting_structure": "a calculated one from the Materials Project"}, "values": {"highest_mode_slope_cm-1_per_GPa": 5.9, "highest_mode_gruneisen_parameter": 1.22, "least_gruneisen_parameter_of_modes_from_50_cm-1": -0.9, "modes": [{"frequency_cm-1": 93, "symmetry": "Eu", "allowed_in": "infrared", "gruneisen_parameter": -0.9, "slope_cm-1_per_GPa": -0.6, "kinetic_energy_and_motion": "Ag 41%, Sc 40%, O 19%"}, {"frequency_cm-1": 310, "symmetry": "A2u", "allowed_in": "infrared", "gruneisen_parameter": 1.26, "slope_cm-1_per_GPa": 3.0, "kinetic_energy_and_motion": "Sc 62%, Ag 36%"}, {"frequency_cm-1": 344, "symmetry": "Eu", "allowed_in": "infrared", "gruneisen_parameter": 2.26, "slope_cm-1_per_GPa": 5.9, "kinetic_energy_and_motion": "O 64%, Sc 36%; stretches Sc–O"}, {"frequency_cm-1": 389, "symmetry": "Eg", "allowed_in": "Raman", "gruneisen_parameter": 1.23, "slope_cm-1_per_GPa": 3.6, "kinetic_energy_and_motion": "O 100%; stretches Sc–O"}, {"frequency_cm-1": 540, "symmetry": "A2u", "allowed_in": "infrared", "gruneisen_parameter": 1.6, "slope_cm-1_per_GPa": 6.5, "kinetic_energy_and_motion": "O 80%; stretches Ag–O and Sc–O"}, {"frequency_cm-1": 640, "symmetry": "A1g", "allowed_in": "Raman", "gruneisen_parameter": 1.22, "slope_cm-1_per_GPa": 5.9, "kinetic_energy_and_motion": "O 100%; stretches Ag–O"}], "bulk_modulus_GPa": 133, "percent_change_of_axes_for_1_percent_of_volume": {"a": 0.41, "c": 0.18}}, "ground_state": {"method": "r²SCAN", "program": "dft", "energy_above_hull_meV_per_atom": 0, "magnetic_order": "none"}, "notes_on_the_results": {"notes": ["A separate calculation of its harmonic spectrum, by frozen waves, found no imaginary mode at its own wavevectors."]}, "run_times": {"this_property": ["r²SCAN relaxation in a fixed cell, 5 runs (4 atoms, 722 k-points): from 7 s (1 step) to 11 s (2 steps) on 4 vCPUs (AMD EPYC), summing to 46 s.", "r²SCAN DFPT Γ-point phonons with their ground state, 3 runs (4 atoms, 196 k-points): 14 s each on 4 vCPUs (AMD EPYC), summing to 42 s.", "Together these used 5.9 vCPU-minutes."]}}